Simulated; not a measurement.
{"formula": "Sc3HfAl8", "space_group": "R3m", "property": "optical response and colour of a metal", "method": {"name": "r²SCAN", "program": "dft", "known_error": "In our tests on 21 metals, its reflectance near 633 nm missed the measured one by 4 percentage points in the median, but by 19 to 28 in copper, TiN and AuAl₂, and in an earlier test by 38 in VN."}, "notes": ["The spectrum is that of independent particles, without local fields or spin–orbit coupling. The free electrons' damping isn't calculated, but taken as 0.1 eV. The transitions between bands are smeared by 0.1 eV, and their lifetimes, which would smooth peaks and dips, are left out.", "A reflectance is a flat surface's at normal incidence, and the colour is that of its mirror reflection in daylight. They and ε are means over polarisations. The film is free-standing and has that mean ε, and the sunlight is AM1.5G. The sphere is far smaller than the wavelength, and a value for a range is a mean over photon energy.", "The lowest plasmon is taken as the first energy at which ε₁ rises through zero with an ε₂ under 2, or under 5 if that zero is sharp. The strongest peak of energy loss can lie far higher. Over 8 eV ε₁ often grazes zero, so the plasmon can be many eV wide, and another zero could have counted. Its energy hasn't been tested against measurement."], "values": {"unscreened_plasma_energy_of_free_electrons_eV": 3.31, "least_unscreened_plasma_energy_over_polarisations_eV": 2.88, "polarisation_of_plasmon_and_onset": "across c", "lowest_plasmon_eV": 15.37, "interband_onset_eV": null, "reflectance_percent": {"450 nm": 59, "550 nm": 65, "633 nm": 64, "650 nm": 63}, "permittivity_at_633_nm": {"ε1": 0.37, "ε2": 40}, "interband_ε2": {"0.5 eV": 36, "0.75 eV": 25, "1 eV": 27, "1.25 eV": 31, "1.5 eV": 40, "2 eV": 38, "3 eV": 13, "5 eV": 10}, "colour_CIELAB": {"L*": 84, "a*": -2, "b*": 5, "C*": 5}, "sunlight_absorbed_by_an_opaque_piece_percent": 40, "daylight_through_a_10_nm_film_percent": 14, "width_of_hyperbolic_range_eV": 0.0, "absorption_of_a_small_sphere_in_water_um2_per_um3": {"400 to 700 nm": 13, "700 to 1350 nm": 3.3}, "mean_interband_ε2_from_800_to_2500_nm": 30}, "structure": {"cell": {"a": 5.316, "c": 26.062}, "sites": [["Sc", "3a", 0, 0, 0], ["Sc", "3a", 0, 0, 0.125], ["Sc", "3a", 0, 0, 0.5007], ["Hf", "3a", 0, 0, 0.6252], ["Al", "3a", 0, 0, 0.3127], ["Al", "3a", 0, 0, 0.8127], ["Al", "9b", 0.1671, 0.8329, 0.3953], ["Al", "9b", 0.1665, 0.8335, 0.8969]], "relaxed_in": "r²SCAN", "starting_structure": "a calculated one from the Alexandria database"}, "ground_state": {"method": "r²SCAN", "program": "dft", "energy_above_hull_meV_per_atom": 2, "magnetic_order": "none"}, "notes_on_the_results": {"notes": ["The free electrons' plasma energy is 3.31 eV (3.5 across c and 2.9 along c). The plasmon is given for light polarised across c, where the crystal conducts best. That polarisation's ε₁ first rises through zero at 0.72 eV, but with an ε₂ of 28 that is too damped to count as a plasmon. The lowest zero that is sharp, or has little loss, is the plasmon at 15.37 eV.", "Up to 8 eV, the mean ε₂ of the transitions between bands has local peaks of 40 at 1.9 eV and 17 at 3.8 eV. For light polarised across c, the ε₂ of the transitions between bands is already over 1 at 0.3 eV, the lowest energy that is looked at, so no onset is given. A clear window, in which it stays under 1 just above the plasmon, is looked for only where the plasmon lies under 5 eV.", "Between 0.5 and 5 eV, a small sphere of it in water absorbs with its most prominent peak at 3.36 eV, where its cross-section for each volume is 27 μm² per μm³ and ε is −0.28 + 13i. By 5 eV that cross-section has risen further, to 49. The sphere's plasmon needs ε₁ near −3.5 and a small ε₂."]}, "run_times": {"this_property": ["r²SCAN single point with independent-particle optics (12 atoms, 256 k-points, 126 bands, k·p interpolation between the k-points): 76 s on 4 vCPUs (AMD EPYC)."]}}